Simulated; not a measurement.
{"step": "AlBr* + H* → Al* + HBr*", "face": "Mo(111)", "about": "Part of a network of reactions for the thermal atomic layer deposition of Mo on itself. The slab was cut from the crystal at rev-vdW-DF2's lattice (a = 3.149 Å), and is 9.7 Å thick, with its lowest 50% of atoms held. In rev-vdW-DF2 its surface energy is 8% above that of the lowest face that was tried, (110). In rev-vdW-DF2's tests of this slab with Cl, CO and an adatom, a finer k-mesh than the energies' moved an energy of adsorption by up to 0.03 eV (1.5%), a wider cell (where the site was the same) by 0.010 eV (0.6%), and more held layers by 0.06 eV (3.7%), where the percentages are of those energies' mean size.", "method": "Plane-wave PAW DFT in our DFT code. rev-vdW-DF2 made the structures and vibrations, from starts that learned potentials proposed, and r²SCAN+rVV10, optB88-vdW and RPBE are single points on those structures. optB88-vdW is close kin to rev-vdW-DF2, so their agreement shows little, and RPBE has no dispersion, so it binds large fragments too weakly. A star marks what is adsorbed. Each fragment is alone in its cell on a clean face, where a film that grows is crowded and rough. Energies are electronic, with no zero-point energy unless they say so. The slab is Mo84, with its lowest 42 atoms held, in a cell of 1.20 nm² by 25 Å, with a dipole correction. Its k-mesh is 2×2 shifted for structures and 3×3 shifted for energies, which are extrapolated from a Gaussian smearing of 0.2 eV. Each energy had a search for lower electronic states. rev-vdW-DF2's also tested for a magnet, and the other methods have spin only where it found one. Reactants and products are each at their lowest found, and apart, from runs that aren't among those timed here.", "search": "The learned potential PET-MAD began 36 scans and 80 guesses with the bonds half made, and refined the lowest.", "known_errors": ["Against 9 binding energies of H, O and small molecules on Ru, Rh and Ir, derived from measurements, the mean absolute error was 0.33 eV (29% of the mean size) in rev-vdW-DF2, 0.49 (43%) in r²SCAN+rVV10, 0.33 (29%) in optB88-vdW and 0.29 (25%) in RPBE. In rev-vdW-DF2, all of them were too strong. RPBE's error is mostly that of NH₃ and two alkanes, which it binds too weakly or not at all. In rev-vdW-DF2, 7 differences between them of over 0.2 eV (0.61 on average) were 25% off, and 100% had the right sign. So rev-vdW-DF2 missed our pass mark (0.2 eV and 25%, with differences under 50% off and 85% right in sign). Trends between faces are barely tested. No measured case had a halogen, a precursor or a large ligand, or was on Mo or a compound.", "In all 26 whole reactions that were checked against tabulated enthalpies (of metal halides, carbonyls and RuO₄), all four methods put the way from the gaseous precursor to the film too far uphill, by a mean 1.6 to 1.9 eV a molecule (47% to 57% of the mean size). Their spread doesn't show this error, and how it's shared among the steps is unknown.", "A random 162 steps were searched again on PET-MAD alone, about three times as hard and from another seed. In rev-vdW-DF2 its top was over 0.1 eV lower (about 14% of a typical barrier) in 24, and that much higher in 11. Only 10 of the lower ones were converged saddles that lead to the products, and those were at most 0.5 eV lower.", "As a test of the program alone, VASP made r²SCAN+rVV10 single points on the same structures for 1099 steps of smaller fragments without spin. Its barriers differed from our DFT code's by a mean 0.004 eV (0.6% of their mean size), and by at most 0.03."], "outcome": "Its barrier is unknown, which doesn't show that the step is slow. The search with the potential found no path from these reactants to these products.", "reaction_energy_eV": {"rev-vdW-DF2": 1.99, "r²SCAN+rVV10": 2.17, "optB88-vdW": 2.01, "RPBE": 1.98, "range": "0.19 eV, 9% of their mean size (0.18 eV without RPBE)", "signs": "agree"}, "run_times": ["a search for a fragment's poses with the learned potential PET-MAD (86 atoms): 129 s on 16 vCPUs (AMD EPYC).", "a search for a step's saddles with the learned potential PET-MAD (87 atoms): 2,159 s on 16 vCPUs (Intel Xeon)."]}